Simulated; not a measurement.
{"formula": "CaNiCuAs2", "space_group": "I-4m2", "property": "optical response and colour of a metal", "method": {"name": "r²SCAN", "program": "dft", "known_error": "In our tests on 21 metals, its reflectance near 633 nm missed the measured one by 4 percentage points in the median, but by 19 to 28 in copper, TiN and AuAl₂, and in an earlier test by 38 in VN."}, "notes": ["The spectrum is that of independent particles, without local fields or spin–orbit coupling. The free electrons' damping isn't calculated, but taken as 0.1 eV. The transitions between bands are smeared by 0.1 eV, and their lifetimes, which would smooth peaks and dips, are left out.", "A reflectance is a flat surface's at normal incidence, and the colour is that of its mirror reflection in daylight. They and ε are means over polarisations. The film is free-standing and has that mean ε, and the sunlight is AM1.5G. The sphere is far smaller than the wavelength, and a value for a range is a mean over photon energy. The dip is the lowest clear local minimum from 390 to 750 nm, and its place is only rough.", "r²SCAN puts the filled d bands of Cu too high, so any transitions from them begin too low, in a true metal by some tenths of an eV.", "The lowest plasmon is taken as the first energy at which ε₁ rises through zero with an ε₂ under 2, or under 5 if that zero is sharp. The strongest peak of energy loss can lie far higher. Over 8 eV ε₁ often grazes zero, so the plasmon can be many eV wide, and another zero could have counted. Its energy hasn't been tested against measurement."], "values": {"unscreened_plasma_energy_of_free_electrons_eV": 4.18, "least_unscreened_plasma_energy_over_polarisations_eV": 4.09, "polarisation_of_plasmon_and_onset": "none, as they are those of the mean ε", "lowest_plasmon_eV": 16.15, "interband_onset_eV": null, "reflectance_percent": {"450 nm": 39, "550 nm": 45, "633 nm": 50, "650 nm": 50}, "permittivity_at_633_nm": {"ε1": -2.1, "ε2": 13}, "dip_in_reflectance": {"wavelength_nm": 400, "reflectance_percent": 33}, "interband_ε2": {"0.5 eV": 19, "0.75 eV": 18, "1 eV": 19, "1.25 eV": 35, "1.5 eV": 18, "2 eV": 12, "3 eV": 8.0, "5 eV": 7.1}, "plasmonic_quality_−ε1/ε2_at_633_nm": 0.16, "colour_CIELAB": {"L*": 73, "a*": 1, "b*": 9, "C*": 9}, "sunlight_absorbed_by_an_opaque_piece_percent": 49, "daylight_through_a_10_nm_film_percent": 40, "width_of_hyperbolic_range_eV": 0.0, "absorption_of_a_small_sphere_in_water_um2_per_um3": {"400 to 700 nm": 20, "700 to 1350 nm": 7.1}, "mean_interband_ε2_from_800_to_2500_nm": 23}, "structure": {"cell": {"a": 4.07, "c": 10.189}, "sites": [["Ca", "2a", 0, 0, 0], ["Ni", "2c", 0, 0.5, 0.25], ["Cu", "2d", 0, 0.5, 0.75], ["As", "4e", 0, 0, 0.3736]], "relaxed_in": "r²SCAN", "starting_structure": "a calculated one from the Alexandria database"}, "ground_state": {"method": "r²SCAN", "program": "dft", "energy_above_hull_meV_per_atom": 52, "magnetic_order": "none"}, "notes_on_the_results": {"notes": ["The free electrons' plasma energy is 4.18 eV (4.2 across c and 4.1 along c). The mean ε₁ first rises through zero at 0.87 eV, but with an ε₂ of 20 that is too damped to count as a plasmon. The lowest zero that is sharp, or has little loss, is the plasmon at 16.15 eV.", "Up to 8 eV, the mean ε₂ of the transitions between bands has local peaks of 38 at 1.2 eV and 11 at 3.8 eV. It is already over 1 at 0.3 eV, the lowest energy that is looked at, so no onset is given. A clear window, in which it stays under 1 just above the plasmon, is looked for only where the plasmon lies under 5 eV.", "At 633 nm, by axis, ε is 2.3 + 12i across c and −11 + 16i along c. Depending on the polarisation, it reflects 42% across c and 67% along c, a contrast of 25 points.", "Between 0.5 and 5 eV, a small sphere of it in water absorbs with its most prominent peak at 2.84 eV, where its cross-section for each volume is 28 μm² per μm³ and ε is −1.8 + 5.9i for the polarisation that absorbs most. By 5 eV that cross-section has risen further, to 48. The sphere's plasmon needs ε₁ near −3.5 and a small ε₂.", "From 1.21 eV to 2.97 eV, ε₁ is negative for one polarisation and positive for another, and that is the widest of several such stretches. But to count as hyperbolic it has to be larger in size than ε₂ in both, and no such range is 0.05 eV wide. Within that stretch it comes nearest at 2.59 eV, where ε is 5.0 + 7.9i across c and −4.5 + 7.3i along c."]}, "run_times": {"this_property": ["r²SCAN single point with independent-particle optics (5 atoms, 864 k-points, 75 bands, k·p interpolation between the k-points): 43 s on 4 vCPUs (AMD EPYC)."]}}